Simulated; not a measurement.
{"formula": "Rh5Al2Si", "space_group": "Pbam", "property": "Bader charges", "method": {"name": "r²SCAN, with Bader's analysis of the density", "program": "our DFT code", "known_error": "In our tests on over 100 crystals, our DFT code's and VASP's mean charges of an element differed by 0.01 e in the median, and by about 0.3 e at most, in perchlorates, where our DFT code's match a calculation with all the electrons."}, "notes": ["Sites are numbered by element in the order of the structure's list, and are given only where an element's atoms differ by 0.05 e or more.", "A Bader charge is not an oxidation state: in a salt it's usually smaller, and in an alloy it also counts how the atoms share the space.", "Our own script averages the atoms' charges, and gives any maximum of the density on a bond between two like atoms of a non-metal or metalloid to those atoms.", "Electrons between the atoms, as in an electride, count as an atom's unless the density has a maximum there."], "structure": {"cell": {"a": 5.225, "b": 10.015, "c": 4.053}, "sites": [["Rh", "2a", 0, 0, 0], ["Rh", "4g", 0.1319, 0.2743, 0], ["Rh", "4h", 0.1649, 0.6074, 0.5], ["Al", "4h", 0.1388, 0.8618, 0.5], ["Si", "2c", 0, 0.5, 0]], "relaxed_in": "r²SCAN", "starting_structure": "a calculated one from the Alexandria database"}, "values": {"mean_charges_e": {"Rh": -1.04, "Al": 2.09, "Si": 1.02}, "charges_of_unlike_sites_e": {"Rh1": -1.08, "Rh2": -0.95, "Rh3": -1.11}, "mean_basin_volumes_Å3": {"Rh": 17.4, "Al": 5.0, "Si": 9.2}}, "ground_state": {"method": "r²SCAN", "program": "our DFT code", "energy_above_hull_meV_per_atom": 0, "magnetic_order": "none"}, "run_times": {"this_property": ["Our DFT code, r²SCAN single point with Bader charges (16 atoms, 432 k-points): 23 s on 16 vCPUs (AMD EPYC)."]}}